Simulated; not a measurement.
{"formula": "LiCoTiSe3", "space_group": "P2_1/m", "property": "effective masses", "method": {"name": "r²SCAN without spin–orbit coupling or phonons, as the bare bands' conductivity masses, averaged over each edge's carriers at 300 K", "program": "The DFT code and BoltzTraP2 26.3.1", "known_error": "We have no test on magnets, whose masses depend strongly on the functional."}, "notes": ["A carrier's mass is the harmonic mean over directions.", "The distance to the next band is the least at one k-point, among the states within 0.1 eV of the edge.", "The moments are held in their order, which a real crystal may have lost at 300 K. Another order, even of nearly the same energy, can halve or double a heavy mass.", "The remaining notes are on the crystal's structure and ground state.", "r²SCAN's large moments can open a gap in a chalcogenide or pnictide of Fe, Co or Ni that is really a metal, as FeSe is, though a real gap may also be over twice as wide.", "r²SCAN can choose the wrong magnetic order, or give one to a crystal that really has none.", "r²SCAN puts the magnetic metals Cr, Fe and Co too low in energy beside many of their compounds, so this crystal's energy above the hull may be too high."], "caution": "Some of these results are doubtful; see the notes after them.", "structure": {"cell": {"a": 7.515, "b": 3.65, "c": 9.734, "beta": 110.46}, "sites": [["Li", "2e", 0.2083, 0.25, 0.1539], ["Co", "2e", 0.0729, 0.25, 0.6075], ["Ti", "2e", 0.7015, 0.25, 0.1722], ["Se", "2e", 0.063, 0.25, 0.847], ["Se", "2e", 0.562, 0.25, 0.8749], ["Se", "2e", 0.7456, 0.25, 0.4387]], "relaxed_in": "r²SCAN", "starting_structure": "a calculated one from the Alexandria database"}, "values": {"electron_mass_mₑ": 1.3, "electron_masses_by_direction_mₑ": {"along b": 0.57, "along a": 2.5, "normal to the ab plane": 6.0}, "electron_density_of_states_mass_mₑ": 2.1, "effective_density_of_conduction_states_at_300_K_per_cm3": 7.8e+19, "distance_to_the_next_conduction_band_of_its_spin_eV": 0.03, "hole_mass_mₑ": 1.4, "hole_masses_by_direction_mₑ": {"along b": 0.88, "at 2° from [101]": 1.1, "at 18° from [10−1]": 15}, "hole_density_of_states_mass_mₑ": 3.1, "effective_density_of_valence_states_at_300_K_per_cm3": 1.3e+20, "distance_to_the_next_valence_band_of_its_spin_eV": 0.04}, "ground_state": {"method": "r²SCAN", "program": "dft", "energy_above_hull_meV_per_atom": 35, "magnetic_order": "antiferromagnetic"}, "notes_on_the_results": {"notes": ["The gap of these bands, 0.25 eV, is well under HSE06's, 0.80, but HSE06 can overstate the gaps of such compounds, so either may be the nearer.", "The real crystal may be a metal, without these band edges.", "The magnetic cell is twice as large as the crystal's primitive cell. That folds the bands, so the next band can be the same one, brought from another wavevector.", "The remaining notes are on the crystal's structure and ground state.", "The crystal's relaxation moved far from the starting structure."]}, "run_times": {"this_property": ["r²SCAN single point with band energies, 7 runs (24 atoms, 96 k-points, spin-polarised): from 32 s (bands at 2 k-points) to 3.9 min (bands at 320 k-points) on 16 vCPUs (Intel Xeon), summing to 17 min.", "BoltzTraP2, band interpolation and Boltzmann transport (24 atoms, 18 bands, 522 irreducible k-points): 12 s on 4 vCPUs (AMD EPYC).", "Together these used 4.6 vCPU-hours."]}}